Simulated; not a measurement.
{"formula": "BaAuSb", "space_group": "P6_3/mmc", "property": "relaxed structure and formation energy", "method": {"name": "r²SCAN+rVV10", "program": "dft", "known_error": "On compounds with a large volume per atom in our tests, it missed measured formation enthalpies by 0.06 eV per atom and volumes by 1.7% on average."}, "notes": ["A learned potential took the relaxation's first steps, and DFT finished it. No distortion of lower symmetry was looked for, except any that an order of spins or orbitals brings, so the crystal may be unstable against one.", "The values with spin–orbit coupling rest on a further run, with no atom moved. All the others leave it out.", "The hull is built from a list of measured and predicted phases of these elements, in the same method. Most of those were relaxed by a learned potential and then loosely by DFT, which in a few left the potential's cell as it was.", "In our tests the cohesive energies of 22 transition metals missed by 0.4 eV per atom on average, and a compound carries its elements' errors in proportion.", "The states at the Fermi level are averaged over about 0.1 eV.", "The formation energy is relative to bcc Ba, fcc Au and rhombohedral Sb.", "The relaxed crystal is itself among the listed phases, one from the Materials Project."], "caution": "Some of these results are doubtful; see the notes after them.", "structure": {"cell": {"a": 4.779, "c": 9.303}, "sites": [["Ba", "2a", 0, 0, 0], ["Au", "2c", "1/3", "2/3", 0.25], ["Sb", "2d", "1/3", "2/3", 0.75]], "relaxed_in": "r²SCAN+rVV10", "before_relaxation": {"source": "a measured one from the Crystallography Open Database", "space_group": "P6_3/mmc", "cell": {"a": 4.746, "c": 9.307}, "sites": [["Ba", "2a", 0, 0, 0], ["Au", "2c", "1/3", "2/3", 0.25], ["Sb", "2d", "1/3", "2/3", 0.75]]}}, "values": {"formation_energy_eV_per_atom": -1.061, "energy_above_hull_meV_per_atom": 0, "cohesive_energy_eV_per_atom": 4.01, "band_gap_eV": 0.0, "states_at_fermi_level_per_eV_per_atom": 0.03, "unenhanced_sommerfeld_coefficient_mJ_per_K2_per_mol_of_atoms": 0.07, "density_g_per_cm3": 8.23, "volume_Å3_per_atom": 30.66, "magnetic_order": "none", "formation_energy_with_spin_orbit_eV_per_atom": -1.062, "band_gap_with_spin_orbit_eV": 0.0, "states_at_fermi_level_with_spin_orbit_per_eV_per_atom": 0.03, "dimensions_of_bonding": 3, "is_polar": false, "nearest_neighbours_Å": {"Au–Sb": 2.76, "Ba–Au": 3.61}, "neighbours": {"Ba": "6 Au at 3.61 Å and 6 Sb at 3.61 Å", "Au": "3 Sb at 2.76 Å and 6 Ba at 3.61 Å", "Sb": "3 Au at 2.76 Å and 6 Ba at 3.61 Å"}, "lowest_mixture_of_other_formulas": [{"formula": "Ba3Au4Sb4", "space_group": "C2/m", "share_of_atoms": 0.55, "formation_energy_eV_per_atom": -0.839, "structure_is_from": "Alexandria"}, {"formula": "Ba3Au4Sb2", "space_group": "C2/m", "share_of_atoms": 0.3, "formation_energy_eV_per_atom": -0.919, "structure_is_from": "Alexandria"}, {"formula": "Ba5Sb4", "space_group": "Cmce", "share_of_atoms": 0.15, "formation_energy_eV_per_atom": -1.316, "structure_is_from": "the Materials Project"}], "energy_above_that_mixture_meV_per_atom": -127}, "measured": ["Measured at an unlisted temperature: a = 4.746 Å and c = 9.307 Å (Lee et al., Acta Crystallographica E, 2002; COD 2200818). The relaxed volume is 1.4% larger.", "Measured: volume 30.26 Å³/atom (293 K, diffraction).", "Measured: volume 30.23 Å³/atom (diffraction)."], "notes_on_the_results": {"notes": ["Learned potentials relaxed some other structures of this formula and put them higher, and DFT didn't calculate them, so one may still be lower.", "No lower state came from starting with parallel spins.", "It has no gap, as the valence and conduction bands overlap, by at least 0.34 eV.", "With spin–orbit coupling it has no gap, as the valence and conduction bands overlap by at least 0.16 eV. Without it there is none, as they overlap by at least 0.34 eV. The two overlaps come from different k-points, so a change in them needn't all be the coupling's."]}, "run_times": {"relaxation_and_ground_state": ["r²SCAN+rVV10 single point, 6 runs (6 atoms): from 8 s (726 k-points) to 41 s (75 k-points, spin-polarised) on 4 vCPUs, summing to 99 s.", "r²SCAN+rVV10 relaxation (6 atoms, 108 k-points, 4 steps): 12 s on 4 vCPUs (AMD EPYC).", "r²SCAN+rVV10 single point with band energies, 2 runs (6 atoms, 320 k-points): 5 s (bands at 114 k-points) and 12 s (bands at 309 k-points) on 16 vCPUs.", "r²SCAN+rVV10 single point with band energies, 2 runs (6 atoms, 320 k-points): 20 s (bands at 24 k-points) and 26 s (bands at 21 k-points) on 4 vCPUs.", "r²SCAN+rVV10 single point with density of states (6 atoms, 144 k-points, 1,152-point k-mesh for the density of states): 24 s on 4 vCPUs (AMD EPYC).", "r²SCAN+rVV10+SOC single point with density of states (6 atoms, 144 k-points, 1,152-point k-mesh for the density of states): 88 s on 16 vCPUs (Intel Xeon).", "r²SCAN+rVV10+SOC single point with band energies (6 atoms, 144 k-points, bands at 9 k-points): 12 s on 16 vCPUs (AMD EPYC).", "Together these used 43 vCPU-minutes."]}}